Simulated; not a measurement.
{"formula": "Cd2P2O7", "space_group": "P-1", "property": "Seebeck coefficient against doping and temperature", "of": {"carriers": "holes"}, "method": {"name": "Boltzmann equation at a constant relaxation time, on r²SCAN's bands with spin–orbit coupling", "program": "The DFT code and BoltzTraP2 26.3.1", "known_error": "In our only tests with gaps over 1 eV in r²SCAN, on three oxides and TiCoSb, whose gaps reach 2.2 eV, it fell short of all 14 measured coefficients, typically by a third."}, "notes": ["BoltzTraP2 interpolated the bands from 303 k-points that symmetry leaves distinct, and misses further points near the edges by about 1 meV.", "Each mass is that of one parabolic band with as many holes and the same conductivity or Seebeck coefficient.", "The values without an axis are for grains of all orientations side by side. In so low a symmetry the axes are the conductivity's principal ones, which are found anew at each doping and temperature.", "While one sign of carrier conducts, the coefficient depends on how the relaxation time changes with energy, and not on its length. The second set of values has scattering in proportion to the density of states, which in doped crystals missed measurements by more, nearly always falling short, and sometimes had the wrong sign.", "Doping only moves the Fermi level in the static crystal's bands, which is crude at 10²¹ per cm³. Phonon drag and polarons are left out, and whether the crystal can be so doped or so heated isn't calculated.", "The remaining notes are on the crystal's structure and ground state.", "The gap in r²SCAN is typically 20 to 30% too narrow, by our tests."], "caution": "Some of these results are doubtful; see the notes after them.", "values": {"net_doping_per_cm3": [1e+18, 1e+19, 1e+20, 1e+21], "seebeck_coefficient_microvolt_per_K": {"300 K": [664, 466, 271, 107], "600 K": [754, 555, 358, 171], "900 K": [794, 596, 398, 202]}, "seebeck_coefficient_with_scattering_by_density_of_states_microvolt_per_K": {"300 K": [610, 412, 219, 51], "600 K": [693, 495, 298, 112], "900 K": [744, 545, 348, 156]}, "seebeck_coefficient_by_axis_microvolt_per_K": {"best conducting": {"300 K": [667, 469, 274, 114], "600 K": [761, 563, 366, 179], "900 K": [801, 603, 404, 209]}, "second": {"300 K": [661, 463, 268, 96], "600 K": [740, 542, 345, 153], "900 K": [778, 579, 381, 184]}, "third": {"300 K": [651, 453, 256, 91], "600 K": [746, 548, 352, 172], "900 K": [802, 604, 406, 215]}}, "conductivity_over_relaxation_time_1e18_per_ohm_m_s": {"300 K": [0.0093, 0.092, 0.91, 8.1], "600 K": [0.0074, 0.074, 0.73, 6.6], "900 K": [0.0058, 0.058, 0.57, 5.2]}, "conductivity_over_relaxation_time_by_axis_1e18_per_ohm_m_s": {"best conducting": {"300 K": [0.016, 0.16, 1.6, 15], "600 K": [0.014, 0.14, 1.4, 13], "900 K": [0.011, 0.11, 1.1, 10]}, "second": {"300 K": [0.0093, 0.093, 0.92, 7.8], "600 K": [0.007, 0.07, 0.69, 5.9], "900 K": [0.005, 0.05, 0.5, 4.4]}, "third": {"300 K": [0.002, 0.02, 0.2, 1.5], "600 K": [0.0014, 0.014, 0.14, 1.2], "900 K": [0.0011, 0.011, 0.11, 1.0]}}, "fermi_level_below_the_valence_band_top_eV": {"300 K": [-0.14, -0.08, -0.01, 0.08], "600 K": [-0.33, -0.22, -0.09, 0.04], "900 K": [-0.56, -0.38, -0.2, -0.01]}, "conductivity_mass_in_electron_masses": {"300 K": [3.0, 3.0, 3.1, 3.5], "600 K": [3.8, 3.8, 3.9, 4.3], "900 K": [4.9, 4.9, 4.9, 5.4]}, "seebeck_mass_in_electron_masses": {"300 K": [3.7, 3.7, 3.7, 3.9], "600 K": [3.8, 3.8, 3.8, 3.7], "900 K": [3.4, 3.4, 3.4, 3.3]}, "highest_power_factor_over_relaxation_time_1e10_W_per_m_K2_s": {"300 K": 9.5, "600 K": 19, "900 K": 21}, "doping_at_that_power_factor_per_cm3": {"300 K": 6e+20, "600 K": 1e+21, "900 K": 1e+21}, "seebeck_coefficient_at_that_power_factor_microvolt_per_K": {"300 K": 135, "600 K": 171, "900 K": 202}, "gap_of_these_bands_eV": 3.56}, "structure": {"cell": {"a": 6.623, "b": 6.655, "c": 6.799, "alpha": 84.23, "beta": 64.85, "gamma": 82.2}, "sites": [["Cd", "2i", 0.1182, 0.1616, 0.2511], ["Cd", "2i", 0.2746, 0.3606, 0.6613], ["P", "2i", 0.2369, 0.6598, 0.2451], ["P", "2i", 0.3616, 0.8649, 0.8096], ["O", "2i", 0.0712, 0.8355, 0.3643], ["O", "2i", 0.1008, 0.5059, 0.2157], ["O", "2i", 0.2108, 0.7432, 0.7653], ["O", "2i", 0.2578, 0.0797, 0.8855], ["O", "2i", 0.3925, 0.568, 0.3492], ["O", "2i", 0.4006, 0.1377, 0.3676], ["O", "2i", 0.4035, 0.7476, 0.0137]], "relaxed_in": "r²SCAN", "starting_structure": "a calculated one from the Materials Project"}, "ground_state": {"method": "r²SCAN", "program": "dft", "energy_above_hull_meV_per_atom": 0, "magnetic_order": "none"}, "notes_on_the_results": {"notes": ["The bands have a gap of 3.56 eV, against a gap of 3.56 eV without spin–orbit coupling.", "Within 0.3 eV of their top, the valence bands have maxima at the zone-boundary point k = (0.5, 0.5, 0) (one valley) and at the zone-boundary point k = (0.5, 0.5, 0.5) (one valley, 0.12 eV lower). Here k is in the reciprocal axes of the conventional cell. Valleys with a barrier of under 15 meV between them count as one.", "The highest power factor is sought among the dopings of 10¹⁷ to 10²¹ per cm³ that give the coefficient the carriers' own sign, and leave the Fermi level within 0.5 eV of the gap. At 600 and 900 K it is still rising at one of those limits."]}, "run_times": {"this_property": ["r²SCAN+SOC single point with band energies, 3 runs (22 atoms, 36 k-points): from 37 s (bands at 53 k-points) to 2.0 min (bands at 198 k-points) on 16 vCPUs (Intel Xeon), summing to 3.7 min.", "BoltzTraP2, band interpolation and Boltzmann transport (22 atoms, 11 bands, 303 irreducible k-points): 7 s on 4 vCPUs (Intel Xeon).", "BoltzTraP2, band interpolation and search for valleys (22 atoms, 11 bands, 303 irreducible k-points): 4 s on 4 vCPUs (Intel Xeon).", "Together these used 59 vCPU-minutes."]}}